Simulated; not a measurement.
{"formula": "Pb2ZrTiO6", "space_group": "P4mm", "property": "phonon spectrum", "method": {"name": "harmonic phonons by finite displacements in r²SCAN", "program": "Our DFT code for the forces and phonopy 4.13 for the interpolation, with our own scripts for the force constants and sums", "known_error": "In our tests of r²SCAN, 11 of 136 crystals with a measured structure had an imaginary mode, and in 7 crystals whose lowest mode was at 20i to 73i cm⁻¹, VASP's lay within 9 cm⁻¹ of it."}, "notes": ["The force constants are from frozen waves at 8 distinct wavevectors, on a superlattice that is at least 11 Å across.", "The LO–TO splitting is from Born charges and ε∞ found by perturbation theory in our DFT code with r²SCAN.", "The optical frequencies at Γ are without the shift of the longitudinal modes.", "The zone's boundary is listed only where a wave doubles the cell.", "The dispersion's lines are in the reciprocal axes of the conventional cell, and run from Γ up to the wave that doubles the primitive cell. A point with * is interpolated, which is least sure for the lowest branches, and can make a real mode imaginary. At ζ = 0 the longitudinal modes have their shift for that direction. A mode with * that lies below the lowest calculated one may be the interpolation's own error.", "A negative frequency is an imaginary one.", "The vibrations are calculated without spin–orbit coupling, which can shift them with such heavy atoms.", "The remaining notes are on the crystal's structure and ground state.", "The gap in r²SCAN is typically 20 to 30% too narrow, by our tests."], "caution": "Some of these results are doubtful; see the notes after them.", "structure": {"cell": {"a": 3.999, "c": 8.565}, "sites": [["Pb", "1a", 0, 0, 0], ["Pb", "1a", 0, 0, 0.4698], ["Zr", "1b", 0.5, 0.5, 0.711], ["Ti", "1b", 0.5, 0.5, 0.2056], ["O", "1b", 0.5, 0.5, 0.4109], ["O", "1b", 0.5, 0.5, 0.9393], ["O", "2c", 0.5, 0, 0.1733], ["O", "2c", 0.5, 0, 0.6519]], "relaxed_in": "r²SCAN", "starting_structure": "a calculated one from the Materials Project"}, "values": {"has_imaginary_modes": true, "most_imaginary_frequency_cm-1": -19, "most_imaginary_at": "Z", "highest_frequency_cm-1": 830, "optical_frequencies_at_gamma_cm-1": [-6, -6, 36, 36, 104, 134, 134, 140, 140, 152, 192, 221, 221, 257, 257, 265, 265, 284, 315, 344, 450, 450, 462, 580, 580, 606, 809], "highest_longitudinal_frequency_at_gamma_cm-1": 830, "frequencies_at_zone_boundary_cm-1": {"Z": [-19, -19, 30, 30, 74, 78, 88, 88, 98, 98, 139, 139, 167, 194, 225, 225, 260, 260, 262, 262, 284, 314, 450, 450, 455, 460, 580, 580, 726, 830], "A": [14, 35, 35, 57, 57, 77, 93, 121, 162, 162, 162, 170, 170, 237, 281, 281, 321, 321, 333, 333, 394, 394, 399, 415, 431, 566, 573, 638, 765, 824], "M": [14, 33, 33, 56, 56, 75, 95, 121, 131, 131, 170, 202, 202, 245, 273, 273, 326, 326, 330, 330, 394, 394, 396, 399, 446, 562, 573, 630, 761, 826], "X": [44, 51, 54, 67, 72, 92, 98, 121, 131, 152, 209, 216, 227, 250, 257, 269, 291, 301, 309, 318, 341, 367, 411, 421, 477, 559, 568, 589, 723, 795], "R": [44, 51, 66, 73, 76, 83, 126, 135, 144, 151, 158, 195, 207, 260, 263, 272, 293, 313, 316, 317, 341, 356, 411, 433, 467, 552, 568, 608, 744, 782]}, "dispersion_cm-1": {"(ζ, 0, 0)": {"ζ = 0": [-6, 0, 0, 0, 36, 36, 104, 104, 134, 134, 140, 152, 192, 195, 221, 257, 257, 265, 265, 283, 315, 344, 415, 450, 462, 480, 580, 606, 686, 810], "ζ = 1/4*": [33, 43, 43, 54, 77, 80, 99, 139, 141, 155, 178, 183, 200, 233, 247, 250, 272, 284, 288, 301, 328, 342, 409, 439, 443, 547, 577, 594, 716, 799], "ζ = 1/2": [44, 51, 54, 67, 72, 92, 98, 121, 131, 152, 209, 216, 227, 250, 257, 269, 291, 301, 309, 318, 341, 367, 411, 421, 477, 559, 568, 589, 723, 795]}, "(ζ, ζ, 0)": {"ζ = 0": [-6, 0, 0, 0, 36, 36, 104, 104, 134, 134, 140, 152, 192, 195, 221, 257, 257, 265, 265, 283, 315, 344, 415, 450, 462, 480, 580, 606, 686, 810], "ζ = 1/4": [28, 48, 48, 65, 68, 81, 115, 145, 156, 162, 186, 205, 226, 227, 255, 267, 270, 289, 290, 329, 351, 354, 390, 429, 448, 562, 578, 601, 740, 805], "ζ = 1/2": [14, 33, 33, 56, 56, 75, 95, 121, 131, 131, 170, 202, 202, 245, 273, 273, 326, 326, 330, 330, 394, 394, 396, 399, 446, 562, 573, 630, 761, 826]}, "(0, 0, ζ)": {"ζ = 0": [-6, -6, 0, 0, 0, 36, 36, 104, 134, 134, 140, 140, 171, 198, 221, 221, 257, 257, 265, 265, 283, 315, 450, 450, 452, 462, 580, 580, 720, 830], "ζ = 1/4*": [-20, -20, 31, 31, 41, 54, 54, 98, 123, 123, 139, 139, 169, 196, 223, 223, 258, 258, 264, 264, 284, 315, 450, 450, 454, 461, 580, 580, 723, 830], "ζ = 1/2": [-19, -19, 30, 30, 74, 78, 88, 88, 98, 98, 139, 139, 167, 194, 225, 225, 260, 260, 262, 262, 284, 314, 450, 450, 455, 460, 580, 580, 726, 830]}}, "density_of_states": {"bin_width_cm-1": 50, "percent_of_modes": [8, 12, 9, 9, 10, 11, 10, 3, 8, 2, 1, 6, 3, 0, 2, 2, 2], "percent_imaginary": 0.2}, "mean_frequency_cm-1": null, "zero_point_energy_meV_per_atom": null, "vibrational_entropy_J_per_K_mol_atoms": null, "isochoric_heat_capacity_J_per_K_mol_atoms": null}, "ground_state": {"method": "r²SCAN", "program": "our DFT code", "energy_above_hull_meV_per_atom": 37, "magnetic_order": "none"}, "notes_on_the_results": {"notes": ["There are imaginary modes at 2 of the 8 wavevectors that were calculated. The lowest calculated mode is 19i cm⁻¹ at Z. It has 82% of its kinetic energy on Pb, and moves the atoms mostly perpendicular to c. So the crystal would probably distort at 0 K, unless zero-point motion prevents it. Heat can make such a structure stable, which harmonic phonons can't show.", "The sums over the modes don't count as values, since they need every mode to be real. With every imaginary mode, which is 0.2% of all, taken as a real one of the same size, the sums over the zone give a mean frequency of 289 cm⁻¹, a zero-point energy of 53.7 meV per atom, and at 298 K an entropy of 26.9 and a heat capacity of 20.5 J/(K·mol of atoms). The lowest gap in the spectrum runs from 638 to 686 cm⁻¹.", "The remaining notes are on the crystal's structure and ground state.", "Another structure of this formula, one from the Materials Project in space group P4mm too but with its atoms arranged differently, lies 16 meV per atom below the crystal."]}, "run_times": {"this_property": ["Our DFT code, r²SCAN single point (10 atoms, 256 k-points): 18 s on 4 vCPUs (AMD EPYC).", "Our DFT code, r²SCAN single point, 74 runs: from 10 s (10 atoms, 256 k-points) to 80 s (40 atoms, 64 k-points) on 16 vCPUs (AMD EPYC), summing to 37 min.", "Our DFT code, r²SCAN DFPT permittivity and Born charges with their ground state (10 atoms, 100 k-points, further k-points of its own for the field's response): 22 s on 4 vCPUs (AMD EPYC).", "phonopy, phonon spectrum and thermal properties from given force constants (10 atoms): 3 s on 4 vCPUs (AMD EPYC).", "phonopy, phonon density of states from given force constants (10 atoms): 2 s on 4 vCPUs (AMD EPYC).", "phonopy, phonon dispersion from given force constants (10 atoms): 2 s on 4 vCPUs (AMD EPYC).", "Together these used 9.9 vCPU-hours."]}}